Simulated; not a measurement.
{"formula": "C8H16N2O2", "space_group": "P2_1/c", "property": "spin–orbit splittings at the band edges", "method": {"name": "r²SCAN with spin–orbit coupling", "program": "dft", "known_error": "In our tests on 11 semiconductors with no atom heavier than tellurium, r²SCAN's split-off energies were typically 5% under the measured ones (in Carrier and Wei, arXiv:cond-mat/0403409), while its gaps are usually too narrow, and its spin splittings have had only one test against measurement (Sakano et al., arXiv:1205.3005)."}, "notes": ["The bands, and so the gap, were made self-consistent with spin–orbit coupling, with no atom moved.", "The crystal has an inversion, which with time reversal keeps every level twofold, so no band's spins are split.", "Coordinates of k are in the reciprocal axes of the conventional cell.", "The remaining notes are on the crystal's structure and ground state.", "In a crystal of molecules, the gap in r²SCAN+rVV10 was typically 35 to 45% narrower than by G₀W₀ in our tests."], "structure": {"cell": {"a": 4.709, "b": 10.693, "c": 10.329, "beta": 114.34}, "sites": [["C", "4e", 0.0218, 0.1171, 0.3816], ["C", "4e", 0.0863, 0.6664, 0.7168], ["C", "4e", 0.2083, 0.6998, 0.2318], ["C", "4e", 0.2581, 0.6452, 0.3768], ["H", "4e", 0.0471, 0.6263, 0.6137], ["H", "4e", 0.1339, 0.1635, 0.7714], ["H", "4e", 0.0348, 0.639, 0.3855], ["H", "4e", 0.2545, 0.6079, 0.7995], ["H", "4e", 0.3206, 0.5474, 0.058], ["H", "4e", 0.3589, 0.5516, 0.391], ["H", "4e", 0.4289, 0.6982, 0.2203], ["H", "4e", 0.4135, 0.7056, 0.4617], ["O", "4e", 0.3028, 0.115, 0.4068], ["N", "4e", 0.0973, 0.5408, 0.0504]], "relaxed_in": "r²SCAN+rVV10", "starting_structure": "a measured one from the Crystallography Open Database"}, "values": {"r²SCAN_gap_without_the_coupling_eV": 4.52, "r²SCAN_gap_with_the_coupling_eV": 4.52, "valence_top_at": "near k = (0.02, 0, 0.4)", "conduction_bottom_at": "Γ", "valence_spin_splitting_meV": 0, "valence_spin_splitting_coefficient_α_eV_Å": 0, "conduction_spin_splitting_meV": 0, "conduction_spin_splitting_coefficient_α_eV_Å": 0}, "ground_state": {"method": "r²SCAN+rVV10", "program": "dft", "energy_above_hull_meV_per_atom": 116, "magnetic_order": "none"}, "notes_on_the_results": {"notes": ["Without the coupling, neither edge is a threefold level that lies clear of the other bands, so no split-off energy is given.", "The remaining notes are on the crystal's structure and ground state.", "Its volume ends 8% smaller than in the measured structure from which it began. The calculation leaves out thermal and zero-point expansion."]}, "run_times": {"this_property": ["r²SCAN single point, 2 runs (56 atoms): 6 s (24 k-points) and 12 s (84 k-points) on 16 vCPUs (AMD EPYC).", "r²SCAN single point with band energies, 2 runs (56 atoms, 24 k-points): 10 s (bands at 20 k-points) and 26 s (bands at 80 k-points) on 16 vCPUs.", "r²SCAN+SOC single point with band energies (56 atoms, 24 k-points, with a search for the band edges over many further k-points): 18 s on 16 vCPUs (AMD EPYC).", "Together these used 19 vCPU-minutes."]}}